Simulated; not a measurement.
{"formula": "NbRh2Pt6", "space_group": "C2/m", "property": "orbital make-up of the electronic states", "method": {"name": "r²SCAN, with Löwdin's projections of the states", "program": "our DFT code", "known_error": "In our tests on 61 crystals, our DFT code and VASP agreed within 0.05 eV on a centre and 1 point on a share nine times in ten, but another choice of orbitals often changes a share by 10 to 60% of itself, and typically moves a centre by 0.1 eV, or by 0.3 for an early metal's d and 0.7 for a metal's p."}, "notes": ["Our DFT code projects the states on free atoms' orbitals, made orthogonal by Löwdin's method, and our own script averages over energy, so counts and shares are approximate.", "A shell's centre is the mean energy of the middle 80% of its filled states, over all its element's atoms, and its marks are the means around their 10% and 90% points. Its count includes its share of the bonds, so a formally empty shell has one too.", "Energies are from the Fermi level, and states are counted down to −12 eV, or −17 for Nb 4d. A shell may have gaps between its marks, so its centre is a mean and needn't be a level. Weight in a distant band can pull a mark far out, and the centre too.", "Densities of states are of both spins, and are converged to about 5%, except beside narrow peaks and in dips. Those at the Fermi level are averaged over about 0.1 eV, so beside a steep edge they take in its tail.", "The rest of the states lies in shells that aren't named, such as most elements' outer s, or in no orbital, as between the atoms. Most metals' empty p shells aren't projected on, so their neighbours' counts and shares take in part of that weight.", "These states are calculated without spin–orbit coupling, which would split Pt 5d."], "caution": "The crystal's structure or ground state is in some doubt; see the notes after the results.", "structure": {"cell": {"a": 8.842, "b": 3.895, "c": 8.337, "beta": 108.64}, "sites": [["Nb", "2a", 0, 0, 0], ["Rh", "4i", 0.3413, 0, 0.7829], ["Pt", "4i", 0.004, 0, 0.6745], ["Pt", "4i", 0.3321, 0, 0.1097], ["Pt", "4i", 0.3349, 0, 0.4496]], "relaxed_in": "r²SCAN", "starting_structure": "a calculated one from the Alexandria database"}, "values": {"filled_shells": {"Nb 4d": {"electrons_per_atom": 4.0, "centre_eV": -3.59, "lower_mark_eV": -6.3, "upper_mark_eV": -1.0}, "Rh 4d": {"electrons_per_atom": 8.3, "centre_eV": -2.63, "lower_mark_eV": -5.6, "upper_mark_eV": -0.5}, "Pt 5d": {"electrons_per_atom": 8.9, "centre_eV": -3.71, "lower_mark_eV": -6.1, "upper_mark_eV": -1.0}}, "states_at_the_fermi_level_per_eV_per_atom": 1.06, "mean_states_per_eV_per_atom_in_ranges_from_the_fermi_level": {"−1.5 to 0 eV": 1.1, "−0.3 to 0 eV": 1.06, "0 to 0.3 eV": 1.0, "0 to 1.5 eV": 0.64}, "shares_at_the_fermi_level_percent": {"Pt 5d": 59, "Rh 4d": 32, "Nb 4d": 3, "the rest": 6}, "states_at_the_fermi_level_per_eV_per_atom_of_its_element": {"Nb 4d": 0.32, "Rh 4d": 1.51, "Pt 5d": 0.95}}, "ground_state": {"method": "r²SCAN", "program": "our DFT code", "energy_above_hull_meV_per_atom": 62, "magnetic_order": "ferromagnetic", "kind_of_order_is_decided_in_this_method": false}, "notes_on_the_results": {"notes": ["Within 1.5 eV of the Fermi level the density of states, per eV and atom and averaged over about 0.1 eV, is highest (1.21) at the lower end of that range. Within 1.5 eV of the Fermi level it is lowest (0.43) at +1.30 eV.", "The remaining notes are on the crystal's structure and ground state.", "The crystal lies 62 meV per atom above another structure of this formula, one from Alexandria in space group P4_2/mnm.", "The magnetic order is undecided, since the lowest states are too close to rank with confidence. DFT often gives a metal weak moments that the real one lacks, so this one's may not be real.", "The moments vanish in a run with spin–orbit coupling, so the magnetic order that is given may exist only without it."]}, "run_times": {"this_property": ["Our DFT code, r²SCAN single point with density of states (9 atoms, 11×11×11 k-mesh, 19×19×19 k-mesh for the density of states, spin-polarised): 9.1 min on 16 vCPUs (Intel Xeon)."]}}